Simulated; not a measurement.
{"series": "CH4* → CH3* + H* on NiSi₂(111)", "what_changes": "the layer that covers the face", "about": "These values are gathered from the members' own records, and the series may have further members that aren't given here. A pair of members is compared in the methods that have both. The methods disagree on it if two put it in opposite orders, each by more than any stated margin, and it's otherwise too close to tell if one is within that margin. Signs are counted likewise. A percentage is null where the mean size is within the margin. Agreement between methods doesn't show that they're right.", "quantities": [{"quantity": "the top above the free molecule, in eV", "methods_and_checks": ["Plane-wave PAW DFT. rev-vdW-DF2 made the structures and vibrations, from starts that learned potentials proposed, and r²SCAN+rVV10, optB88-vdW and RPBE are single points on those structures. optB88-vdW is close kin to rev-vdW-DF2, so their agreement shows little. RPBE has no dispersion, so it binds large fragments too weakly, to the slab and to each other. A star marks what is adsorbed. Energies are electronic, with no zero-point energy unless they say so. PET-MAD ran with D3 dispersion. A covered cell keeps its whole layer, and no barrier to getting through that is counted. Against 15 barriers of small molecules on Ru, Rh, Ir and NiAl, derived from measurements (three are those of functionals that match molecular beams, one of them RPBE), the mean absolute error was 0.41 eV (46% of the mean size) in rev-vdW-DF2, 0.50 (55%) in r²SCAN+rVV10, 0.35 (39%) in optB88-vdW and 0.16 (18%) in RPBE. On average rev-vdW-DF2 put the 7 from the gas 0.56 eV (77%) too low, the 5 splittings on the surface 0.29 eV (31%) too low and the 3 recombinations 0.28 eV (22%) too high. In rev-vdW-DF2, 29 differences between them of over 0.2 eV (0.87 on average) were 58% off, and 86% had the right sign. So rev-vdW-DF2 missed our pass mark (0.2 eV and 25%, with differences under 50% off and 85% right in sign). RPBE met it. Trends between faces are barely tested. No measured case had a halogen, a precursor or a large ligand, or was on Mo or a silicide. That check is of clean faces. Among spectators only two values were checked, water's binding among O on Ru and CO's barrier to burning among O on Rh (with 0.44 of a layer, against the measured 0.5), and the mean absolute error was 0.18 eV (20% of the mean size) in rev-vdW-DF2, 0.33 (37%) in r²SCAN+rVV10, 0.18 (21%) in optB88-vdW and 0.27 (30%) in RPBE. These are too few for a pass."], "members": [{"member": "none", "rev-vdW-DF2": 1.5, "r²SCAN+rVV10": 1.46, "optB88-vdW": 1.56, "RPBE": 1.91}, {"member": "CH3*, 6 in the cell, or 5.2 a nm²", "rev-vdW-DF2": 1.57, "r²SCAN+rVV10": 1.5, "optB88-vdW": 1.62, "RPBE": 2.18}], "agreement": {"margin": 0.05, "all methods but RPBE": {"on_each_member's_sign": {"agree": 2, "disagree": 0}, "on_each_pair's_order": {"agree": 0, "disagree": 0, "too_close_to_tell": 1}}, "all methods": {"on_each_member's_sign": {"agree": 2, "disagree": 0}, "on_each_pair's_order": {"agree": 0, "disagree": 0, "too_close_to_tell": 1}}, "r²SCAN+rVV10 against rev-vdW-DF2": {"on_each_member's_sign": {"agree": 2, "disagree": 0}, "on_each_pair's_order": {"agree": 0, "disagree": 0, "too_close_to_tell": 1}, "mean_difference": -0.055, "mean_absolute_difference_as_percent_of_the_mean_size": 3.6, "mean_absolute_difference_in_changes_between_members_as_percent_of_their_mean_size": 42.9}, "optB88-vdW against rev-vdW-DF2": {"on_each_member's_sign": {"agree": 2, "disagree": 0}, "on_each_pair's_order": {"agree": 1, "disagree": 0}, "mean_difference": 0.055, "mean_absolute_difference_as_percent_of_the_mean_size": 3.6, "mean_absolute_difference_in_changes_between_members_as_percent_of_their_mean_size": 14.3}, "RPBE against rev-vdW-DF2": {"on_each_member's_sign": {"agree": 2, "disagree": 0}, "on_each_pair's_order": {"agree": 1, "disagree": 0}, "mean_difference": 0.51, "mean_absolute_difference_as_percent_of_the_mean_size": 33.2, "mean_absolute_difference_in_changes_between_members_as_percent_of_their_mean_size": 285.7}}}]}